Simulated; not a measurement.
{"formula": "Cs2VIBr5", "space_group": "I4mm", "property": "orbital make-up of the electronic states", "method": {"name": "r²SCAN+U+rVV10 (U = 1 eV on V), with Löwdin's projections of the states", "program": "our DFT code", "known_error": "In our tests on eleven compounds of Cr to Ni, VASP's U, which acts on other orbitals than our DFT code's, gave the d states 1 to 9 points more of the valence edge, in one made the lowest empty state another band's, and moved the d states' centre up by up to 0.4 eV and the anion's p down by up to 0.6 in the five where those were compared, while another choice of orbitals often changes a share by 10 to 60% of itself."}, "notes": ["Our DFT code projects the states on free atoms' orbitals, made orthogonal by Löwdin's method, and our own script averages over energy, so counts and shares are approximate.", "A shell's centre is the mean energy of the middle 80% of its filled states, over all its element's atoms, and its marks are the means around their 10% and 90% points. Its count includes its share of the bonds, so a formally empty shell has one too.", "Energies are from the valence-band top, and states are counted down to −17 eV. A shell may have gaps between its marks, so its centre is a mean and needn't be a level. Weight in a distant band can pull a mark far out, and the centre too.", "The U lowers the filled states of the shell that it acts on and raises the empty ones, so these figures depend on its size.", "The shares of the highest filled and the lowest empty state are means over any states that are degenerate with them. Those within 0.3 eV can differ, since a flatter band nearby can outweigh that state.", "The rest of the states lies in shells that aren't named, such as most elements' outer s, or in no orbital, as between the atoms. Most metals' empty p shells aren't projected on, so their neighbours' counts and shares take in part of that weight.", "The empty d shell of Cs isn't projected on, so the other atoms' shares take in part of that weight.", "These states are calculated without spin–orbit coupling, which would split Br 4p, Cs 5p and I 5p, and could mix or swap the make-up of the band edges.", "The remaining notes are on the crystal's structure and ground state.", "The ground state's two gaps alone don't show whether spin–orbit coupling has inverted the bands.", "In our tests on five chlorides and bromides, the gap in r²SCAN with a U was up to 1.5 eV too narrow.", "With spin–orbit coupling a gap in r²SCAN+U+rVV10 is usually too narrow, unless the bands are inverted, so it needn't be nearer the real one than the gap without.", "r²SCAN+U+rVV10 can choose the wrong magnetic order, or give one to a crystal that really has none.", "A U can give moments to a compound with one d electron that really has none, as it does the metal SrVO₃, and VO₂, whose ions really pair."], "caution": "The crystal's structure or ground state is in some doubt; see the notes after the results.", "structure": {"cell": {"a": 7.613, "c": 10.689}, "sites": [["Cs", "4b", 0, 0.5, 0], ["V", "2a", 0, 0, 0.2473], ["I", "2a", 0, 0, 0.5048], ["Br", "2a", 0, 0, 0.0126], ["Br", "8c", 0.2306, 0.2306, 0.2506]], "relaxed_in": "r²SCAN+U+rVV10 (U = 1 eV on V)", "starting_structure": "a calculated one from the Alexandria database"}, "values": {"filled_shells": {"Cs 5p": {"electrons_per_atom": 6.0, "centre_eV": -7.03, "lower_mark_eV": -7.1, "upper_mark_eV": -6.9}, "V 3d": {"electrons_per_atom": 3.4, "centre_eV": -2.66, "lower_mark_eV": -4.5, "upper_mark_eV": -0.8}, "I 5p": {"electrons_per_atom": 5.4, "centre_eV": -1.17, "lower_mark_eV": -3.0, "upper_mark_eV": -0.3}, "Br 4p": {"electrons_per_atom": 5.5, "centre_eV": -2.01, "lower_mark_eV": -3.4, "upper_mark_eV": -0.7}}, "shares_within_0.3_eV_of_the_valence_band_top_percent": {"I 5p": 60, "Br 4p": 38, "V 3d": 1, "the rest": 1}, "shares_within_0.3_eV_of_the_conduction_band_bottom_percent": {"V 3d": 75, "Br 4p": 20, "I 5p": 3, "the rest": 2}, "shares_of_the_highest_filled_state_percent": {"I 5p": 63, "Br 4p": 36, "the rest": 1}, "shares_of_the_lowest_empty_state_percent": {"V 3d": 78, "Br 4p": 16, "I 5p": 3, "the rest": 4}, "other_spins_edge_below_the_valence_band_top_eV": 0.01, "other_spins_edge_above_the_conduction_band_bottom_eV": 0.99, "top_and_bottom_have_opposite_spins": false}, "ground_state": {"method": "r²SCAN+U+rVV10", "program": "our DFT code", "energy_above_hull_meV_per_atom": 69, "magnetic_order": "ferromagnetic", "kind_of_order_is_decided_in_this_method": false}, "notes_on_the_results": {"notes": ["The highest energy at which Cs 5p holds most of the states is −6.91 eV, and the next band begins 2.45 eV above that.", "The remaining notes are on the crystal's structure and ground state.", "The magnetic order is undecided, since the lowest states are too close to rank with confidence. The spins lie 7.6 Å or more apart and hardly couple, so they would be paramagnetic at all but the lowest temperatures.", "The gap depends on the order: in r²SCAN+U+rVV10 and on the same k-points, another state, with opposed spins and no net moment, has a gap that is 0.14 eV wider.", "The electrons with a U may settle in several states, and this is the lowest that a search found in this cell."]}, "run_times": {"this_property": ["Our DFT code, r²SCAN+U+rVV10 single point with density of states (9 atoms, 6×6×6 k-mesh, 11×11×11 k-mesh for the density of states, spin-polarised): 3.3 min on 16 vCPUs (Intel Xeon)."]}}